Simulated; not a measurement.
{"property": "migration barrier of a dopant or an impurity", "host": "BN", "host_structure": "zinc-blende", "guest": "As", "defect": "interstitial As", "charge": 5, "unpaired_electrons": 0, "choice_of_charge": "A rough first look in r²SCAN tried the charges +5, +3, +1 and −1. This one was taken as the lowest of those over part of the gap. It needn't be the stable one at a given Fermi level.", "definition": "The highest point of the lowest path that was found on which the guest can travel without end in at least one direction, counted from the defect's lowest form (a form is a relaxed local minimum), at a fixed charge and spin. As for diffusion in equilibrium, the path needn't pass through that form, though a guest that starts there has to get out of it first. The guest may take a host atom's site while that atom stays beside it (within 3.3 Å for the lowest form, unless the path has a lower one, and about 4.7 Å on the way, or 0.3 Å more in the larger cell). It leaves out the energy to form the defect, and any trapping at others.", "method": "Plane-wave PAW DFT in our DFT code, on the host's r²SCAN lattice, with the supercell fixed and all atoms free. Forms were relaxed from many starts and joined by climbing-image elastic bands, in r²SCAN at 420 eV, in 128 sites with one mean-value k-point. The search then went on from its low forms and hops in 432 sites with the Γ point. In all it took 138 relaxations and 111 bands in r²SCAN. r²SCAN's barrier is from single points on the deciding structures, at 520 eV with one mean-value k-point. HSE06's adds to each of those the change from r²SCAN to HSE06 in the 128-site cell, where both relaxed the forms and the bands. HSE06 had no search of its own. The barrier has no spin polarisation. Single points at 420 eV, with the searches' k-points, then tested the lowest form and the highest saddle against r²SCAN's triplet and, if that lay under 2.5 eV above, against a start with opposite spins. Warnings about magnetism can come from those. A charged cell has a uniform background, and no correction, which would nearly cancel in a barrier. There is no zero-point, thermal, spin–orbit or added dispersion term.", "known_errors": "Against measured barriers of interstitials, r²SCAN missed 13 in covalent semiconductors, mostly silicon, by 0.11 eV on average (at worst 0.75 too low); 5 of H, Li and He in TiO₂, SnO₂ and In₂O₃ by 0.42 eV on average (at worst 1.15 too low); and 10 loosely measured ones, most in nitrides, by 0.43 eV on average (at worst 1.15 too low). HSE06 did about as well. None was of a halogen or in HfO₂, ZrO₂ or Al₂O₃, and a measured barrier can include trapping or be along a harder direction. The search can miss a lower form or path. A second one, with other random starts and twice the effort, moved 3 of 97 barriers by over 0.1 eV. VASP, on the same structures, came within 0.02 eV of 18 r²SCAN barriers of closed-shell defects in hosts with a gap, on average, and 0.11 at worst.", "doubts": ["Some of these results are doubtful; see the notes after them."], "migration_barrier_eV": {"r2SCAN": 7.2, "HSE06": 7.37}, "r2SCAN_barrier_is_for_travel": "in all three dimensions", "directions": {"about": "These are r²SCAN's as relaxed, and those by extent count from form A. Directions and planes are in the conventional cell, and stand for their equivalents, which together may span more dimensions than one path does. All but the lowest had a lighter search, and so are upper bounds.", "r2SCAN_barriers_by_extent_of_travel_eV": {"in all three dimensions": 7.23}, "if_it_never_rests_on_a_host_site": {"r2SCAN_barrier_eV": 0.45, "from_a_form_whose_r2SCAN_energy_is_eV": 6.8, "which_is": "As between the sites. Nearest to the guest are 3 N at 1.76 Å, 4 B at 1.98 to 2.12 Å and 3 N at 2.06 Å."}}, "path": {"about": "Structures and energies here are r²SCAN's as relaxed, before the final single points, and energies count from form A. A letter stands for all of a form's copies by symmetry, and a hop may be taken either way. Up to five of the lowest forms are listed, with those on the path. Other atoms than those named may lie well off their sites.", "forms": {"A": {"r2SCAN_energy_eV": 0.0, "is": "As on a site of B, with a displaced B atom 3.2 Å from it. Nearest to the guest are 4 N at 1.71 to 1.74 Å."}, "B": {"r2SCAN_energy_eV": 2.0, "is": "As on a site of B, with a displaced B atom 2.2 Å from it. Nearest to the guest are 4 N at 1.69 to 1.77 Å."}, "C": {"r2SCAN_energy_eV": 6.8, "is": "As between the sites. Nearest to the guest are 3 N at 1.76 Å, 4 B at 1.98 to 2.12 Å and 3 N at 2.06 Å."}, "D": {"r2SCAN_energy_eV": 6.81, "is": "As between the sites. Nearest to the guest are 3 N at 1.76 Å, 4 B at 2.06 to 2.07 Å and 3 N at 2.08 Å."}, "E": {"r2SCAN_energy_eV": 6.83, "is": "As between the sites. Nearest to the guest are 4 N at 1.71 to 1.79 Å."}}, "hops": [{"hop": 1, "between": ["B", "A"], "largest_moves": "B by 1.9 Å and B by 1.8 Å", "r2SCAN_energies_along_it_eV": [2.0, 2.24, 2.6, 3.05, 2.71, 2.53, 0.91, 0.0]}, {"hop": 2, "between": ["B", "C"], "largest_moves": "B by 1.5 Å and As by 1.1 Å", "r2SCAN_energies_along_it_eV": [2.0, 2.72, 4.48, 6.22, 7.23, 6.8], "is_the_highest": true}, {"hop": 3, "between": ["D", "C"], "largest_moves": "B by 0.6 Å, B by 0.5 Å and As by 0.4 Å", "r2SCAN_energies_along_it_eV": [6.81, 6.89, 6.91, 6.87, 6.8]}], "a_sequence_of_hops_that_repeats": [1, 2, 3, 3, 2, 1], "at_the_highest_saddle": "Nearest to the guest are 3 N at 1.70 to 1.76 Å, 2 B at 2.06 to 2.07 Å and 1 N at 2.11 Å.", "in_HSE06": "Its value is from another path than this one, which comes close in r²SCAN."}, "r2SCAN_as_relaxed_by_sites_in_the_supercell_eV": {"128": 7.32, "432": 7.23, "128, for the larger cell's form and saddle": 7.32}, "structures": {"about": "The cells are the host's r²SCAN ones. The atoms are those within 4.5 Å of the guest, in Å from it, as r²SCAN relaxed them. The saddle needn't lie beside the lowest form.", "space_group": "F-43m (216)", "conventional_cell_ang": [[3.61, 0.0, 0.0], [0.0, 3.61, 0.0], [0.0, 0.0, 3.61]], "supercell_ang": [[0.0, 10.829, 10.829], [10.829, 0.0, 10.829], [10.829, 10.829, 0.0]], "lowest_form": ["As 0.00 0.00 0.00", "N 0.99 0.99 -0.99", "N -1.01 -1.01 -1.00", "N -1.01 1.00 1.01", "N 1.00 -1.01 1.01", "B -0.04 1.86 -1.86", "B 1.86 -0.04 -1.86", "B 1.86 1.86 0.04", "B 0.12 -1.88 1.88", "B -1.88 0.12 1.88", "B -1.88 -1.88 -0.12", "B -1.89 1.88 -0.01", "B 0.01 -1.89 -1.88", "B 1.88 0.01 1.89", "B -1.89 0.01 -1.88", "B 1.88 -1.89 -0.01", "B 0.01 1.88 1.89", "N 0.89 2.70 0.93", "N -0.93 0.89 -2.70", "N -0.93 2.70 -0.89", "N 2.70 -0.93 -0.89", "N 2.70 0.89 0.93", "N 0.89 -0.93 -2.70", "N 0.89 0.89 2.74", "N 0.89 -2.74 -0.89", "N -2.74 0.89 -0.89", "N -0.95 -0.95 2.69", "N -0.95 -2.69 0.95", "N -2.69 -0.95 0.95", "B -1.85 -1.85 1.85", "B -0.02 -0.02 -3.62", "B -0.02 3.62 0.02", "B 3.62 -0.02 0.02", "B -3.72 0.06 -0.06", "B 0.06 -3.72 -0.06", "B 0.06 0.06 3.72", "N 2.71 0.88 -2.71", "N 0.88 2.71 -2.71", "N 2.71 2.71 -0.88", "N -0.92 2.71 2.75", "N -0.92 -2.75 -2.71", "N 2.71 -2.75 0.92", "N 2.71 -0.92 2.75", "N -2.75 -0.92 -2.71", "N -2.75 2.71 0.92", "N 0.91 -2.75 2.75", "N -2.75 0.91 2.75", "N -2.75 -2.75 -0.91", "B 1.79 1.79 -3.62", "B 1.79 3.62 -1.79", "B 3.62 1.79 -1.79", "B 1.81 -1.84 -3.62", "B -1.84 3.62 -1.81", "B 3.62 1.81 1.84", "B -1.84 1.81 -3.62", "B 1.81 3.62 1.84", "B 3.62 -1.84 -1.81", "B -1.83 -1.83 -3.63", "B -1.83 3.63 1.83", "B 3.63 -1.83 1.83", "B -1.82 1.82 3.66", "B -1.82 -3.66 -1.82", "B 1.82 -1.82 3.66", "B -3.66 -1.82 -1.82", "B -3.66 1.82 1.82", "B 1.82 -3.66 1.82", "B -3.66 1.82 -1.82", "B 1.82 -3.66 -1.82", "B 1.82 1.82 3.66"], "highest_saddle": ["As 0.00 0.00 0.00", "N -1.68 0.04 0.22", "N 0.49 0.40 -1.60", "N 0.20 -1.74 0.21", "B 1.43 1.32 -0.69", "B -1.13 -1.68 -0.41", "N 0.35 2.06 0.31", "B -0.36 1.46 1.51", "N 0.37 0.28 2.14", "N 2.16 0.27 0.31", "B 1.56 -0.43 1.50", "B -2.45 1.14 -0.66", "B -0.59 1.21 -2.46", "N -1.57 -1.67 -1.67", "B 1.30 -0.68 -2.46", "B -2.48 -0.73 1.28", "N -1.47 2.03 -1.49", "B 1.28 -2.55 -0.67", "B -0.61 -2.55 1.35", "N 2.14 -1.56 -1.50", "N -1.48 -1.57 2.14", "B -0.61 3.00 -0.63", "B -0.60 -0.68 3.08", "B 3.10 -0.69 -0.63", "N -1.46 2.07 2.13", "N 2.16 -1.54 2.13", "N 2.23 2.14 -1.52", "B -2.43 -0.65 -2.47", "B 1.34 3.06 1.29", "B -0.56 -2.54 -2.50", "N -1.46 0.25 -3.30", "B 3.15 1.25 1.29", "N -3.31 0.23 -1.53", "B 1.36 1.27 3.15", "N 0.34 -1.56 -3.31", "N -1.49 -3.35 0.30", "N 2.18 2.09 2.15", "B -2.61 -2.58 -0.60", "N -3.36 -1.61 0.32", "N 0.34 -3.40 -1.54", "N -3.27 2.03 0.30", "N -3.29 0.23 2.13", "N 0.34 2.08 -3.32", "N 2.16 0.25 -3.32", "N 2.14 -3.36 0.30", "B -2.39 2.98 1.19", "N 0.34 -3.37 2.14", "B -2.39 1.13 3.05", "B 1.24 3.00 -2.44", "B 3.09 1.16 -2.44", "B 1.23 -2.47 3.05", "B 3.07 -2.47 1.19", "N -1.46 3.86 0.31", "N 0.34 3.86 -1.49", "N -1.46 0.25 3.92", "N 3.95 0.25 -1.50", "N 0.34 -1.55 3.92", "N 3.95 -1.55 0.30", "B -0.56 -0.65 -4.23", "B -4.24 -0.66 -0.61", "B -0.53 3.02 3.08", "B 3.10 3.01 -0.59", "B -0.55 -4.31 -0.63", "B 3.11 -0.62 3.08", "N 0.36 3.87 2.13", "N 2.16 3.87 0.32", "N 0.36 2.07 3.94", "N 3.97 2.07 0.32"]}, "notes_on_the_results": {"doubts": ["In r²SCAN a form with the displaced host atom further from the guest, or the host further rearranged, lies up to 1.0 eV below the lowest compact form. It isn't the zero here, so the barrier may be too low by that much, or the defect may break up before it travels."]}, "warnings_in_any_run_including_those_set_aside": {"cutoff_below_recommended": "The cutoff of 420 eV is below the recommended 500 eV.", "neb_end_point": "The last end point is at least 0.605 eV higher than another geometry on the same side of the energy maximum, so the barrier from this end point is underestimated.", "lost_moment": "An atom or the cell lost its initial magnetic moment."}, "run_times": ["a first look at one charge, with several r²SCAN relaxations side by side, in our DFT code (129 atoms): 132 s on 16 vCPUs (AMD EPYC).", "a stretch of the search, which is many r²SCAN relaxations and elastic bands, in our DFT code, 3 runs (129 to 433 atoms): 6,012 to 6,654 s each on 16 vCPUs (AMD EPYC).", "r²SCAN single point, in our DFT code, 2 runs (129 atoms): 14 to 16 s each on 16 vCPUs (AMD EPYC).", "r²SCAN single point, at the higher cutoff and on the finer mesh, in our DFT code, 5 runs (433 atoms): 69 to 82 s each on 16 vCPUs (AMD EPYC).", "relaxations in r²SCAN and then in HSE06, in our DFT code (129 atoms): 57 s on 16 vCPUs (AMD EPYC).", "elastic bands in r²SCAN and then in HSE06, with their ends' relaxations, in our DFT code, 4 runs (129 atoms): 227 to 294 s each on 16 vCPUs (AMD EPYC).", "HSE06 single point, in our DFT code (129 atoms): 38 s on 16 vCPUs (AMD EPYC).", "r²SCAN single points that test a closed shell against spin-polarised states, in our DFT code, 2 runs (129 to 433 atoms): 45 to 257 s each on 16 vCPUs (AMD EPYC).", "r²SCAN and HSE06 single points that test a closed shell against spin-polarised states, in our DFT code (129 atoms): 185 s on 16 vCPUs (AMD EPYC)."]}